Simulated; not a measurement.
{"formula": "Ba2Sr6Pd", "space_group": "Fm-3m", "property": "plasma frequency and Fermi velocity", "method": {"name": "r²SCAN", "program": "The DFT code and BoltzTraP2 26.3.1", "known_error": "In our tests on 28 metals, its plasma frequencies missed the measured ones by 13% in the median and were mostly too high, most of all in the magnets Fe and FeSn, at 1.7 and 2.6 times the measured."}, "notes": ["BoltzTraP2 interpolated the bands from 286 irreducible k-points. The sums over the Fermi surface are at 300 K, without spin–orbit coupling. The plasma frequency is Drude's, unscreened. All electrons are taken to have one mean free path λ, which isn't calculated. Correlations that make electrons heavier are left out.", "These are the figures of the magnetic order that is given, and can change much with that order."], "caution": "The crystal's structure or ground state is in some doubt; see the notes after the results.", "structure": {"cell": {"a": 12.393}, "sites": [["Ba", "8c", 0.25, 0.25, 0.25], ["Sr", "24e", 0.2448, 0, 0], ["Pd", "4a", 0, 0, 0]], "relaxed_in": "r²SCAN", "starting_structure": "a calculated one from the Alexandria database"}, "values": {"plasma_frequency_eV": 2.03, "rms_fermi_velocity_1e5_m_per_s": 3.55, "resistivity_times_mean_free_path_1e-16_ohm_m2": 44.7, "spin_polarisation_of_current_percent": -3}, "ground_state": {"method": "r²SCAN", "program": "dft", "energy_above_hull_meV_per_atom": 4, "magnetic_order": "ferromagnetic", "kind_of_order_is_decided_in_this_method": false}, "notes_on_the_results": {"notes": ["The mean plasma frequency is 1.41 eV for the majority spin and 1.46 eV for the minority spin, which add in squares. In these sums the two spins have 0.28 and 0.38 states per eV and atom, with root-mean-square velocities of 3.78 and 3.37 × 10⁵ m/s. With one relaxation time, the current's spin polarisation is 3%, in favour of the minority spin.", "The remaining notes are on the crystal's structure and ground state.", "The magnetic order is undecided, since no order with opposed spins was tried. DFT often gives a metal weak moments that the real one lacks, so this one's may not be real."]}, "run_times": {"this_property": ["r²SCAN single point with band energies, 9 runs (9 atoms, 6×6×6 k-mesh, spin-polarised): from 18 s (bands at 16 k-points) to 55 s (bands at 320 k-points) on 16 vCPUs (AMD EPYC), summing to 5.2 min.", "BoltzTraP2, band interpolation and Boltzmann transport, 5 runs (9 atoms, 14 bands): from 4 s (16 irreducible k-points) to 9 s (286 irreducible k-points) on 4 vCPUs (AMD EPYC), summing to 27 s.", "Together these used 86 vCPU-minutes."]}}